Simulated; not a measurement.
{"series": "On bare bixbyite In₂O₃(111), one In atom takes one OiPr after another", "what_changes": "their number", "about": "These values are gathered from the members' own records, and the series may have further members that aren't given here. A pair of members is compared in the methods that have both. The methods disagree on it if two put it in opposite orders, each by more than any stated margin, and it's otherwise too close to tell if one is within that margin. Signs are counted likewise. A percentage is null where the mean size is within the margin. Agreement between methods doesn't show that they're right.", "quantities": [{"quantity": "the energy to take up the last ligand from its acid, in eV", "methods_and_checks": ["A model of a step in thermal atomic layer etching. Materials and reagents are varied systematically, so this pair needn't be a known or workable etch. Each value is the energy of its equation's right side less the left, so a large positive one is a very unfavourable step. What isn't in square brackets is a gas. Each gas is the one written molecule, though some would condense or form dimers, as those of Al and Ga do strongly. Plane-wave PAW DFT, with no zero-point terms. Learned potentials proposed the structures, r²SCAN+rVV10 converged them, and any other method is a single point on those. RPBE has no dispersion term, so can put a state that dispersion binds, as it does a large adsorbed molecule, far too high. This sort missed our check against whether acetylacetone etches oxide powders continuously, a little or not at all, which tests only an order. Over 9 cases, the energy of an atom's whole removal from one flat face in r²SCAN+rVV10 put 7 of 20 like pairs (35%) in the measured order, where the mark was 75% and chance gives 50%. So these energies alone don't tell which oxides an acid etches. No other acid was tested. Split afterwards, 4 of 6 pairs of one valence were right, but only 3 of the other 14. The likely reason is that these energies lack the entropy of the gas that is used up, and so favour a metal that takes more ligands. With two or more ligands on the atom, one search alone can miss a far lower form. "], "members": [{"member": "1", "note": "[surface] + iPrOH → [In with 1 OiPr, 1 H]. With 1 OiPr, 1 of the surface's own O has changed site. That state's energy includes this, on which the methods can differ much. OiPr is isopropoxide. By a learned potential, the surface with 1 OiPr on its In atom and 1 H on its O atoms is metastable by about 0.3 eV.", "r²SCAN+rVV10": -1.78, "HSE06-D3(BJ)": -1.65, "rev-vdW-DF2": -1.48, "RPBE": -0.49, "ωB97M-V": -1.83}, {"member": "2", "note": "[In with 1 OiPr, 1 H] + iPrOH → [In with 2 OiPr, 2 H]. With 1 OiPr, 1 of the surface's own O has changed site. That state's energy includes this, on which the methods can differ much. With 2 OiPr, 2 of the surface's own O have changed site. That state's energy includes this, on which the methods can differ much. OiPr is isopropoxide. By a learned potential, the surface with 2 OiPr on its In atom and 2 H on its O atoms is metastable by about 0.4 eV.", "r²SCAN+rVV10": -0.99, "HSE06-D3(BJ)": -0.88, "rev-vdW-DF2": -0.79, "RPBE": 0.25, "ωB97M-V": -1.01}, {"member": "3", "note": "No reliable value was found."}], "agreement": {"margin": 0.03, "all methods but RPBE": {"on_each_member's_sign": {"agree": 2, "disagree": 0}, "on_each_pair's_order": {"agree": 1, "disagree": 0}}, "all methods": {"on_each_member's_sign": {"agree": 1, "disagree": 1}, "on_each_pair's_order": {"agree": 1, "disagree": 0}}, "HSE06-D3(BJ) against r²SCAN+rVV10": {"on_each_member's_sign": {"agree": 2, "disagree": 0}, "on_each_pair's_order": {"agree": 1, "disagree": 0}, "mean_difference": 0.12, "mean_absolute_difference_as_percent_of_the_mean_size": 8.7, "mean_absolute_difference_in_changes_between_members_as_percent_of_their_mean_size": 2.5}, "rev-vdW-DF2 against r²SCAN+rVV10": {"on_each_member's_sign": {"agree": 2, "disagree": 0}, "on_each_pair's_order": {"agree": 1, "disagree": 0}, "mean_difference": 0.25, "mean_absolute_difference_as_percent_of_the_mean_size": 18.1, "mean_absolute_difference_in_changes_between_members_as_percent_of_their_mean_size": 12.7}, "ωB97M-V against r²SCAN+rVV10": {"on_each_member's_sign": {"agree": 2, "disagree": 0}, "on_each_pair's_order": {"agree": 1, "disagree": 0}, "mean_difference": -0.035, "mean_absolute_difference_as_percent_of_the_mean_size": 2.5, "mean_absolute_difference_in_changes_between_members_as_percent_of_their_mean_size": 3.8}, "RPBE against r²SCAN+rVV10": {"on_each_member's_sign": {"agree": 1, "disagree": 1}, "on_each_pair's_order": {"agree": 1, "disagree": 0}, "mean_difference": 1.27, "mean_absolute_difference_as_percent_of_the_mean_size": 91.3, "mean_absolute_difference_in_changes_between_members_as_percent_of_their_mean_size": 6.3}}}]}